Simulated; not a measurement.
{"formula": "Y2Al3", "space_group": "Immm", "property": "relaxed structure and formation energy", "method": {"name": "r²SCAN", "program": "dft", "known_error": "On alloys and other crystals with few anions or none in our tests, it missed measured formation enthalpies by 0.05 eV per atom and volumes by 1.5% on average. Its competing phases and elements may have used any of our builds. Put on one zero, their energies agreed within 0.13 meV per atom in nine of ten, but about one magnetic run in fifty ended in another state."}, "notes": ["A learned potential took the relaxation's first steps, and DFT finished it. No distortion of lower symmetry was looked for, except any that an order of spins or orbitals brings, so the crystal may be unstable against one.", "The hull is built from a list of measured and predicted phases of these elements, in the same method. Most of those were relaxed by a learned potential and then loosely by DFT, which in a few left the potential's cell as it was.", "In our tests the cohesive energies of 22 transition metals missed by 0.4 eV per atom on average, and a compound carries its elements' errors in proportion.", "The states at the Fermi level are averaged over about 0.1 eV.", "A label such as Al1 counts that element's sites, in the structure's order.", "The formation energy is relative to hcp Y (ferromagnetic in r²SCAN, unlike the real metal; the moments lower that metal by about 40 meV per Y atom) and fcc Al."], "caution": "Some of these results are doubtful; see the notes after them.", "values": {"formation_energy_eV_per_atom": -0.469, "energy_above_hull_meV_per_atom": 71, "cohesive_energy_eV_per_atom": 4.27, "band_gap_eV": 0.0, "states_at_fermi_level_per_eV_per_atom": 0.58, "unenhanced_sommerfeld_coefficient_mJ_per_K2_per_mol_of_atoms": 1.38, "density_g_per_cm3": 3.77, "volume_Å3_per_atom": 22.78, "magnetic_order": "ferromagnetic", "kind_of_order_is_decided_in_this_method": true, "net_moment_μB_per_formula_unit": 0.94, "dimensions_of_bonding": 3, "is_polar": false, "nearest_neighbours_Å": {"Al–Al": 2.63, "Y–Al": 3.14}, "neighbours": {"Y": "10 Al at 3.14 to 3.51 Å and 4 Y at 3.68 Å", "Al1": "4 Al at 2.63 Å and 8 Y (4 at 3.42 and 4 at 3.51 Å) [icosahedron]", "Al2": "3 Al (2 at 2.63 and 1 at 2.67 Å) and 6 Y (2 at 3.14 and 4 at 3.15 Å)"}, "lowest_mixture_of_other_formulas": [{"formula": "YAl2", "space_group": "Fd-3m", "share_of_atoms": 0.6, "formation_energy_eV_per_atom": -0.581, "structure_is_from": "the Materials Project"}, {"formula": "YAl", "space_group": "Pbcm", "share_of_atoms": 0.4, "formation_energy_eV_per_atom": -0.479, "structure_is_by_analogy": true}], "energy_above_that_mixture_meV_per_atom": 71}, "structure": {"cell": {"a": 4.198, "b": 5.847, "c": 9.282}, "sites": [["Y", "4i", 0, 0, 0.2915], ["Al", "2b", 0, 0.5, 0.5], ["Al", "4g", 0, 0.2721, 0]], "relaxed_in": "r²SCAN", "before_relaxation": {"source": "a calculated one from the Alexandria database", "space_group": "Immm", "cell": {"a": 4.178, "b": 5.902, "c": 9.28}, "sites": [["Y", "4i", 0, 0, 0.2888], ["Al", "2b", 0, 0.5, 0.5], ["Al", "4g", 0, 0.2761, 0]]}}, "notes_on_the_results": {"notes": ["Another structure of this formula, one from Alexandria in space group Fdd2, lies 26 meV per atom below the crystal. That structure has a formation energy of −0.495 eV per atom and 22.6 Å³ per atom, and is listed with 10 atoms in its primitive cell. On its own mesh of k-points, that structure's gap is zero in r²SCAN.", "DFT often gives a metal weak moments that the real one lacks, so this one's may not be real."]}, "run_times": {"relaxation_and_ground_state": ["The learned potential PET-MAD, first guess at the structure, which DFT may not use (5 atoms): 13 s on 4 vCPUs (AMD EPYC).", "r²SCAN single point, 10 runs: from 8 s (5 atoms, 288 k-points, light settings) to 38 s (5 atoms, 864 k-points, spin-polarised) on 4 vCPUs (Intel Xeon), summing to 2.8 min.", "r²SCAN single point, 6 runs (10 atoms, spin-polarised, light settings): from 8 s (144 k-points) to 15 s (192 k-points) on 16 vCPUs (Intel Xeon), summing to 59 s.", "r²SCAN relaxation, 3 runs (5 atoms): from 6 s (864 k-points, 4 steps) to 14 s (864 k-points, spin-polarised, 5 steps) on 16 vCPUs, summing to 32 s.", "r²SCAN relaxation (5 atoms, 320 k-points, 5 steps): 16 s on 4 vCPUs (Intel Xeon).", "r²SCAN single point with band energies (5 atoms, 864 k-points, bands at 323 k-points, spin-polarised): 26 s on 16 vCPUs (Intel Xeon).", "Together these used 44 vCPU-minutes."]}}